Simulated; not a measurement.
{"formula": "RbTlSe", "space_group": "P2_1/m", "property": "electric field gradients and quadrupole couplings", "method": {"name": "r²SCAN+rVV10", "program": "dft", "known_error": "In our tests on 74 crystals, 83 quadrupole couplings of various elements lay typically 10% from the measured ones, and within 25% four times in five, though small ones can be far off."}, "notes": ["The gradients are for atoms at rest. Vzz is the tensor's principal value of largest size. A coupling is the size of eQVzz/h, for the isotope's tabulated quadrupole moment Q (Stone, IAEA, INDC(NDS)-0833, 2021).", "Spin–orbit coupling is left out, which can move the gradients at and beside Tl. In our tests it moved some heavy elements' by next to nothing, and Bi's in Bi₂Se₃ by over half.", "We haven't compared a gradient at Tl with measurement, so the known error doesn't cover it.", "The remaining notes are on the crystal's structure and ground state.", "The gap in r²SCAN+rVV10 is typically 20 to 30% too narrow, by our tests.", "With spin–orbit coupling a gap in r²SCAN+rVV10 is usually too narrow, so it needn't be nearer the real one than the gap without."], "caution": "Some of these results are doubtful; see the notes after them.", "structure": {"cell": {"a": 6.682, "b": 4.588, "c": 7.858, "beta": 114.27}, "sites": [["Rb", "2e", 0.2047, 0.25, 0.3883], ["Tl", "2e", 0.2352, 0.25, 0.9262], ["Se", "2e", 0.6426, 0.25, 0.2641]], "relaxed_in": "r²SCAN+rVV10", "starting_structure": "a calculated one from the Open Quantum Materials Database"}, "values": {"sites": {"Rb": {"Vzz_1e21_V_per_m2": 2.56, "asymmetry": 0.87, "Vzz_axis": "along b", "isotope": "87Rb", "quadrupole_coupling_size_MHz": 8.26, "highest_NQR_line_MHz": 4.62}, "Tl": {"Vzz_1e21_V_per_m2": -10.6, "asymmetry": 0.21}, "Se": {"Vzz_1e21_V_per_m2": -6.84, "asymmetry": 0.4}}}, "ground_state": {"method": "r²SCAN+rVV10", "program": "dft", "energy_above_hull_meV_per_atom": 13, "magnetic_order": "none"}, "notes_on_the_results": {"notes": ["Where the asymmetry is near 1, Vzz's sign and axis say little.", "The remaining notes are on the crystal's structure and ground state.", "The crystal lies 13 meV per atom above another structure of this formula, one built by analogy in space group Pnma."]}, "run_times": {"this_property": ["r²SCAN+rVV10 single point with electric field gradients (6 atoms, 168 k-points): 24 s on 4 vCPUs (Intel Xeon)."]}}